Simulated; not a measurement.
{"formula": "RbZn2InBr6", "space_group": "C2/c", "property": "Bader charges", "method": {"name": "r²SCAN+rVV10, with Bader's analysis of the density", "program": "our DFT code", "known_error": "In our tests on over 100 crystals, our DFT code's and VASP's mean charges of an element differed by 0.01 e in the median, and by about 0.3 e at most, in perchlorates, where our DFT code's match a calculation with all the electrons."}, "notes": ["Sites are numbered by element in the order of the structure's list, and are given only where an element's atoms differ by 0.05 e or more.", "A Bader charge is not an oxidation state: in a salt it's usually smaller, and in an alloy it also counts how the atoms share the space.", "Our own script averages the atoms' charges, and gives any maximum of the density on a bond between two like atoms of a non-metal or metalloid to those atoms.", "The remaining notes are on the crystal's structure and ground state.", "The gap of a halide in r²SCAN+rVV10 is typically 25 to 35% too narrow, by our tests."], "caution": "The crystal's structure or ground state is in some doubt; see the notes after the results.", "structure": {"cell": {"a": 7.617, "b": 18.588, "c": 9.272, "beta": 82.31}, "sites": [["Rb", "4e", 0, 0.0866, 0.25], ["Zn", "8f", 0.1517, 0.3284, 0.4693], ["In", "4e", 0, 0.4868, 0.25], ["Br", "8f", 0.144, 0.3652, 0.0471], ["Br", "8f", 0.1749, 0.0641, 0.5706], ["Br", "8f", 0.2366, 0.2714, 0.6896]], "relaxed_in": "r²SCAN+rVV10", "starting_structure": "a calculated one from the Alexandria database"}, "values": {"mean_charges_e": {"Rb": 0.85, "Zn": 1.03, "In": 0.7, "Br": -0.6}, "charges_of_unlike_sites_e": {"Br1": -0.6, "Br2": -0.65, "Br3": -0.55}, "mean_basin_volumes_Å3": {"Rb": 28.1, "Zn": 13.7, "In": 34.2, "Br": 38.5}}, "ground_state": {"method": "r²SCAN+rVV10", "program": "our DFT code", "energy_above_hull_meV_per_atom": 37, "magnetic_order": "none"}, "notes_on_the_results": {"notes": ["The remaining notes are on the crystal's structure and ground state.", "The crystal's relaxation moved far from the starting structure."]}, "run_times": {"this_property": ["Our DFT code, r²SCAN+rVV10 single point with Bader charges (20 atoms, 60 k-points): 46 s on 16 vCPUs (Intel Xeon)."]}}